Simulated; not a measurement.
{"formula": "ZnSb", "space_group": "Pbca", "property": "sound speeds, the Debye temperature, and rough estimates of the thermal conductivity", "method": {"name": "Christoffel's equation for sound, starting from the crystal as relaxed in MS2", "program": "VASP 6.6.1", "run_in": "MS2", "by_quantity": ["Debye temperature, longitudinal speed of sound, transverse speed of sound: MS2, from the elastic constants"], "in_general": "The elastic constants, from strained cells in the ground state's own method, give the speeds and the Debye temperature. Cahill's model gives the conductivity of a glass, and Slack's formula a rough one for the crystal, with no scattering calculated and the anharmonicity guessed from Poisson's ratio. In our test on 51 measured crystals, with r²SCAN's elastic constants, Slack's was typically off by a factor of 2.6, either way. The ground state's own program gives the stresses. Our own scripts fit the elastic constants to them, and apply the published formulas."}, "structure": {"cell": {"a": 6.14, "b": 7.663, "c": 8.054}, "sites": [["Zn", "8c", 0.0407, 0.1043, 0.1267], ["Sb", "8c", 0.1434, 0.5852, 0.8894]], "relaxed_in": "MS2", "starting_structure": "a measured one from the Crystallography Open Database"}, "values": {"longitudinal_sound_speed_of_a_polycrystal_in_km/s": 3.91, "shear_sound_speed_of_a_polycrystal_in_km/s": 2.2, "Debye_mean_of_the_sound_speeds_in_km/s": 2.44, "highest_sound_speed_in_any_direction_in_km/s": 4.1, "lowest_sound_speed_in_any_direction_in_km/s": 1.7, "acoustic_impedance_of_a_polycrystal_in_MRayl": 25.6, "Debye_temperature_from_the_elastic_constants_in_K": 253, "least_lattice_thermal_conductivity_at_300_K_by_Cahill's_model_in_W/(m_K)": 0.53, "lattice_thermal_conductivity_at_300_K_by_Slack's_formula_in_W/(m_K)": 2.9}, "notes_on_the_results": {"notes": ["Sound, from the elastic constants by VASP's MS2: in a polycrystal 3.91 km/s lengthwise and 2.20 in shear, from a bulk modulus of 57.8 GPa, a shear modulus of 31.8 GPa and a density of 6.56 g/cm³. Its acoustic impedance is 25.6 MRayl.", "The three waves' speeds in km/s are 3.93, 2.54 and 2.32 along a; 4.09, 2.32 and 1.70 along b; 3.89, 2.54 and 1.70 along c. Over all directions they range from 1.70 to 4.10.", "Debye temperature: 253 K, from a mean speed of 2.44 km/s, which is over the single crystal's directions and weights the slowest waves most.", "Cahill's model gives 0.53 W/(m K) at 300 K for the conductivity that its lattice would have as a glass, which is roughly the least that it could have.", "Slack's formula gives 2.9 W/(m K) at 300 K, for 16 atoms in the primitive cell and a Grüneisen parameter of 1.59, which is only guessed from Poisson's ratio, 0.27. No scattering of phonons was calculated."]}, "run_times": {"this_calculation": ["The learned potential PET-OMat, finite-difference Hessian to precondition DFT's relaxation, 7 runs (16 atoms): 10 s each on 4 vCPUs, summing to 70 s.", "VASP, MS2 relaxation in a fixed cell for the elastic constants, 7 runs (16 atoms, 560 k-points): from 48 min (2 steps) to 3.0 h (6 steps) on 32 vCPUs, summing to 13 h.", "VASP, MS2 single point for the elastic constants (16 atoms, 560 k-points): 43 min on 16 vCPUs (AMD EPYC).", "Together these used 442 vCPU-hours."]}}